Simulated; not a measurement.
{"formula": "Ba3Gd2P4S16", "space_group": "Pbcn", "property": "the band gap in LAK, TASK, mTASK or HLE17, semilocal stand-ins for a hybrid", "method": {"name": "a meta-GGA made for gaps, starting from the crystal as relaxed in r²SCAN", "program": "VASP 6.6.1", "settings": {"functional": "TASK"}, "run_in": "TASK", "in_general": "Each meta-GGA is self-consistent on the ground state's structure and magnetic order, without spin–orbit coupling. Against measured gaps, our mean signed errors for s–p semiconductors and for insulators over 4.5 eV were: TASK +0.1 and −0.5 eV, mTASK +0.4 and +0.5, LAK −0.2 and −2.4, HLE17 −0.3 and −1.7, and r²SCAN −0.6 and −2.5. All were low for oxides with empty d shells, and TASK averaged −0.7 in oxides and fluorides. VASP gives the levels, and our own scripts find the band edges. Any check in GPAW calls Libxc through a wrapper of our own for LAK and HLE17, and makes some of its PAW files afresh.", "caveats": ["In an insulator, potentials of this kind put the f levels of Gd too near the Fermi level. So a real gap that involves them usually comes out too small, and is often missing where the shell holds electrons."]}, "notes": ["In an insulator, potentials of this kind put the f levels of Gd too near the Fermi level. So a real gap that involves them usually comes out too small, and is often missing where the shell holds electrons."], "structure": {"cell": {"a": 19.313, "b": 10.374, "c": 12.767}, "sites": [["Ba", "4c", 0, 0.1173, 0.25], ["Ba", "8d", 0.2275, 0.2109, 0.608], ["Gd", "8d", 0.0737, 0.3718, 0.8876], ["P", "8d", 0.1033, 0.4959, 0.1399], ["P", "8d", 0.131, 0.0616, 0.9518], ["S", "8d", 0.0176, 0.3881, 0.1004], ["S", "8d", 0.0323, 0.118, 0.9146], ["S", "8d", 0.0694, 0.32, 0.6686], ["S", "8d", 0.1464, 0.0687, 0.1117], ["S", "8d", 0.1497, 0.1158, 0.3948], ["S", "8d", 0.1526, 0.434, 0.2684], ["S", "8d", 0.1682, 0.4938, 0.5152], ["S", "8d", 0.1922, 0.2058, 0.8872]], "relaxed_in": "r²SCAN", "starting_structure": "a measured one from the Crystallography Open Database"}, "values": {"band_gap_in_TASK_in_eV": 3.19, "excess_of_the_least_direct_gap_over_the_band_gap_in_TASK_in_eV": 0}, "notes_on_the_results": {"notes": ["Band gap in TASK, by VASP, on the structure and in the magnetic order that r²SCAN gave: 3.19 eV, direct, at Γ.", "Band gap in r²SCAN itself, by our DFT code in the ground state: 2.59 eV, direct, at Γ.", "Moments within atomic spheres in TASK: Gd 7.01 μB (r²SCAN has 6.98)."]}, "run_times": {"this_calculation": ["VASP, TASK ground state and band-edge search, including its r²SCAN start (100 atoms, 4 k-points, spin-polarised): 17 h on 60 vCPUs (Intel Xeon)."]}}